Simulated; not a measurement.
{"series": "Ions by the loss of Cl from MoCl2L2 (L neutral), in the gas", "what_changes": "the ligand L", "about": "These values are gathered from the members' own records, and the series may have further members that aren't given here. A pair of members is compared in the methods that have both. The methods disagree on it if two put it in opposite orders, each by more than any stated margin, and it's otherwise too close to tell if one is within that margin. Signs are counted likewise. A percentage is null where the mean size is within the margin. Agreement between methods doesn't show that they're right.", "quantities": [{"quantity": "the threshold at 0 K of dissociative attachment, with the electron on what is lost, in eV", "methods_and_checks": ["A threshold is the least energy that an electron has to bring for the parts at rest, with no barrier or resonance calculated, and a negative one means that the step gives out energy. Single points in PySCF, in a triple-zeta basis with diffuse functions (quadruple zeta for CCSD(T)), on ωB97X-D3(BJ) structures, with a shared spin–orbit shift and, unless the value is vertical, zero-point energy. A member may never have been made. Each ion has the lowest form that any start reached. Other isomers weren't searched for, and may lie lower. Thresholds of attachment aren't checked against measurements."], "members": [{"member": "e⁻ + MoCl2(CO)2 → MoCl(CO)2 + Cl⁻ (L = CO, carbonyl)", "note": "The methods disagree on the spin of MoCl(CO)2: the doublet is lower in B2GP-PLYP-D3(BJ), by up to 0.02 eV. The relaxed MoCl(CO)2 is taken as the quartet in every method.", "ωB97M-V": 0.4, "PBE0-D3(BJ)": 0.5, "r²SCAN-D4": 0.63, "B2GP-PLYP-D3(BJ)": 0.56, "CCSD(T)": 0.44}, {"member": "e⁻ + MoCl2(PMe3)2 → MoCl(PMe3)2 + Cl⁻ (L = PMe3, trimethylphosphine)", "note": "The methods disagree on the spin of MoCl2(PMe3)2: the triplet is lower in r²SCAN-D4 and B2GP-PLYP-D3(BJ), by up to 0.11 eV. The relaxed MoCl2(PMe3)2 is taken as the quintet in every method.", "ωB97M-V": 1.1, "PBE0-D3(BJ)": 1.09, "r²SCAN-D4": 1.02, "B2GP-PLYP-D3(BJ)": 1.02}, {"member": "e⁻ + MoCl2(NCMe)2 → MoCl(NCMe)2 + Cl⁻ (L = NCMe, acetonitrile)", "note": "MoCl2(NCMe)2 has 1 further Mo–C contact at a bonding distance (1.94 Å). MoCl(NCMe)2 has 2 further Mo–C contacts at a bonding distance (1.99 Å). The methods disagree on the spin of MoCl2(NCMe)2: the quintet is lower in ωB97M-V, by up to 0.07 eV. The relaxed MoCl2(NCMe)2 is taken as the singlet in every method.", "ωB97M-V": -0.43, "PBE0-D3(BJ)": -0.59, "r²SCAN-D4": -0.63, "B2GP-PLYP-D3(BJ)": -0.51}], "agreement": {"margin": 0.05, "all methods": {"on_each_member's_sign": {"agree": 3, "disagree": 0}, "on_each_pair's_order": {"agree": 3, "disagree": 0}}, "PBE0-D3(BJ) against ωB97M-V": {"on_each_member's_sign": {"agree": 3, "disagree": 0}, "on_each_pair's_order": {"agree": 3, "disagree": 0}, "mean_difference": -0.0233, "mean_absolute_difference_as_percent_of_the_mean_size": 14.0, "mean_absolute_difference_in_changes_between_members_as_percent_of_their_mean_size": 17.0}, "r²SCAN-D4 against ωB97M-V": {"on_each_member's_sign": {"agree": 3, "disagree": 0}, "on_each_pair's_order": {"agree": 3, "disagree": 0}, "mean_difference": -0.0167, "mean_absolute_difference_as_percent_of_the_mean_size": 26.4, "mean_absolute_difference_in_changes_between_members_as_percent_of_their_mean_size": 28.1}, "B2GP-PLYP-D3(BJ) against ωB97M-V": {"on_each_member's_sign": {"agree": 3, "disagree": 0}, "on_each_pair's_order": {"agree": 3, "disagree": 0}, "mean_difference": 0.0, "mean_absolute_difference_as_percent_of_the_mean_size": 16.6, "mean_absolute_difference_in_changes_between_members_as_percent_of_their_mean_size": 15.7}}}, {"quantity": "the threshold at 0 K of dissociative ionisation, in eV", "methods_and_checks": ["A threshold is the least energy that an electron has to bring for the parts at rest, with no barrier or resonance calculated, and a negative one means that the step gives out energy. Single points in PySCF, in a triple-zeta basis with diffuse functions (quadruple zeta for CCSD(T)), on ωB97X-D3(BJ) structures, with a shared spin–orbit shift and, unless the value is vertical, zero-point energy. A member may never have been made. Each ion has the lowest form that any start reached. Other isomers weren't searched for, and may lie lower. The check that follows covers only the members that are marked as within it. On 16 measured thresholds of dissociative ionisation (of halomethanes, three hydrides and three carbonyls), ωB97M-V is off by a mean of 0.25 eV (2.1%), which passes the limit of 3% that was set beforehand, as do its trends."], "members": [{"member": "e⁻ + MoCl2(CO)2 → MoCl(CO)2⁺ + Cl + 2 e⁻ (L = CO, carbonyl)", "note": "The quintet of MoCl(CO)2⁺ lies too close to its triplet to be sure of its spin.", "ωB97M-V": 11.78, "PBE0-D3(BJ)": 11.93, "r²SCAN-D4": 12.11, "B2GP-PLYP-D3(BJ)": 11.94, "CCSD(T)": 11.88}, {"member": "e⁻ + MoCl2(PMe3)2 → MoCl(PMe3)2⁺ + Cl + 2 e⁻ (L = PMe3, trimethylphosphine)", "note": "The methods disagree on the spin of MoCl2(PMe3)2: the triplet is lower in r²SCAN-D4 and B2GP-PLYP-D3(BJ), by up to 0.11 eV. The relaxed MoCl2(PMe3)2 is taken as the quintet in every method.", "ωB97M-V": 9.84, "PBE0-D3(BJ)": 9.67, "r²SCAN-D4": 9.69, "B2GP-PLYP-D3(BJ)": 9.76}, {"member": "e⁻ + MoCl2(NCMe)2 → MoCl(NCMe)2⁺ (rearranged) + Cl + 2 e⁻ (L = NCMe, acetonitrile)", "note": "MoCl2(NCMe)2 has 1 further Mo–C contact at a bonding distance (1.94 Å). MoCl(NCMe)2⁺ has 2 stretched or broken Mo–C bonds (3.23, 3.30 Å). So this value isn't comparable with an intact ion's. The methods disagree on the spin of MoCl2(NCMe)2: the quintet is lower in ωB97M-V, by up to 0.07 eV. The relaxed MoCl2(NCMe)2 is taken as the singlet in every method.", "ωB97M-V": 9.57, "PBE0-D3(BJ)": 9.63, "r²SCAN-D4": 9.85, "B2GP-PLYP-D3(BJ)": 9.83}], "agreement": {"margin": 0.05, "all methods": {"on_each_member's_sign": {"agree": 3, "disagree": 0}, "on_each_pair's_order": {"agree": 2, "disagree": 1}}, "PBE0-D3(BJ) against ωB97M-V": {"on_each_member's_sign": {"agree": 3, "disagree": 0}, "on_each_pair's_order": {"agree": 2, "disagree": 0, "too_close_to_tell": 1}, "mean_difference": 0.0133, "mean_absolute_difference_as_percent_of_the_mean_size": 1.2, "mean_absolute_difference_in_changes_between_members_as_percent_of_their_mean_size": 14.5}, "r²SCAN-D4 against ωB97M-V": {"on_each_member's_sign": {"agree": 3, "disagree": 0}, "on_each_pair's_order": {"agree": 2, "disagree": 1}, "mean_difference": 0.153, "mean_absolute_difference_as_percent_of_the_mean_size": 2.4, "mean_absolute_difference_in_changes_between_members_as_percent_of_their_mean_size": 21.7}, "B2GP-PLYP-D3(BJ) against ωB97M-V": {"on_each_member's_sign": {"agree": 3, "disagree": 0}, "on_each_pair's_order": {"agree": 2, "disagree": 1}, "mean_difference": 0.113, "mean_absolute_difference_as_percent_of_the_mean_size": 1.6, "mean_absolute_difference_in_changes_between_members_as_percent_of_their_mean_size": 15.4}}}, {"quantity": "the threshold at 0 K of dissociative attachment, with the electron on what remains, in eV", "methods_and_checks": ["A threshold is the least energy that an electron has to bring for the parts at rest, with no barrier or resonance calculated, and a negative one means that the step gives out energy. Single points in PySCF, in a triple-zeta basis with diffuse functions (quadruple zeta for CCSD(T)), on ωB97X-D3(BJ) structures, with a shared spin–orbit shift and, unless the value is vertical, zero-point energy. A member may never have been made. Each ion has the lowest form that any start reached. Other isomers weren't searched for, and may lie lower. Thresholds of attachment aren't checked against measurements."], "members": [{"member": "e⁻ + MoCl2(CO)2 → MoCl(CO)2⁻ + Cl (L = CO, carbonyl)", "ωB97M-V": 1.71, "PBE0-D3(BJ)": 1.57, "r²SCAN-D4": 1.66, "B2GP-PLYP-D3(BJ)": 1.37, "CCSD(T)": 1.39}, {"member": "e⁻ + MoCl2(PMe3)2 → MoCl(PMe3)2⁻ + Cl (L = PMe3, trimethylphosphine)", "note": "The methods disagree on the spin of MoCl2(PMe3)2: the triplet is lower in r²SCAN-D4 and B2GP-PLYP-D3(BJ), by up to 0.11 eV. The relaxed MoCl2(PMe3)2 is taken as the quintet in every method.", "ωB97M-V": 4.29, "PBE0-D3(BJ)": 4.17, "r²SCAN-D4": 4.01, "B2GP-PLYP-D3(BJ)": 3.79}, {"member": "e⁻ + MoCl2(NCMe)2 → MoCl(NCMe)2⁻ (rearranged) + Cl (L = NCMe, acetonitrile)", "note": "MoCl2(NCMe)2 has 1 further Mo–C contact at a bonding distance (1.94 Å). MoCl(NCMe)2⁻ has 1 stretched or broken Mo–N bond (3.25 Å), 1 stretched or broken C–C bond (2.95 Å) and 1 new Mo–C contact at a bonding distance (2.12 Å). So this value isn't comparable with an intact ion's. That form came from a start with a ligand already split, which anions with most other ligands didn't have. The methods disagree on the spin of MoCl2(NCMe)2: the quintet is lower in ωB97M-V, by up to 0.07 eV. The relaxed MoCl2(NCMe)2 is taken as the singlet in every method.", "ωB97M-V": 1.11, "PBE0-D3(BJ)": 1.22, "r²SCAN-D4": 1.2, "B2GP-PLYP-D3(BJ)": 1.08}], "agreement": {"margin": 0.05, "all methods": {"on_each_member's_sign": {"agree": 3, "disagree": 0}, "on_each_pair's_order": {"agree": 3, "disagree": 0}}, "PBE0-D3(BJ) against ωB97M-V": {"on_each_member's_sign": {"agree": 3, "disagree": 0}, "on_each_pair's_order": {"agree": 3, "disagree": 0}, "mean_difference": -0.05, "mean_absolute_difference_as_percent_of_the_mean_size": 5.2, "mean_absolute_difference_in_changes_between_members_as_percent_of_their_mean_size": 7.9}, "r²SCAN-D4 against ωB97M-V": {"on_each_member's_sign": {"agree": 3, "disagree": 0}, "on_each_pair's_order": {"agree": 3, "disagree": 0}, "mean_difference": -0.08, "mean_absolute_difference_as_percent_of_the_mean_size": 5.9, "mean_absolute_difference_in_changes_between_members_as_percent_of_their_mean_size": 11.6}, "B2GP-PLYP-D3(BJ) against ωB97M-V": {"on_each_member's_sign": {"agree": 3, "disagree": 0}, "on_each_pair's_order": {"agree": 3, "disagree": 0}, "mean_difference": -0.29, "mean_absolute_difference_as_percent_of_the_mean_size": 12.2, "mean_absolute_difference_in_changes_between_members_as_percent_of_their_mean_size": 14.8}}}]}